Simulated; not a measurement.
{"material": "amorphous Be₀.₈Ta₀.₂O₁.₃ on GaN", "family": "amorphous insulators on GaN and silicon carbide", "design": {"channel": "GaN", "host": "Be", "guest": "Ta", "share": 0.2, "nitrogen": 0}, "what": "one cell of amorphous Be₀.₈Ta₀.₂O₁.₃", "formula": "Be48Ta12O78", "method": "Quenched from the melt with the learned potential PET-MAD, which also gave the vibrations, and relaxed with its cell in r²SCAN (our DFT code). The gap with vibrations is from one snapshot, so its difference from the gap at rest is noisy. A gap is at Γ. It passes over one filled level for every 20 anions, and up to as many empty ones that are spread over fewer than ten atoms. The optical permittivity is from r²SCAN in VASP.", "check_against_measurements": {"summary": "Barriers for holes were compared with 18 photoemission values from three groups, mostly of simple oxides on GaN. A change of insulator within one group's values was 0.63 eV off, against 1.03 eV for predicting no change, but among the metal oxides alone it was hardly better than predicting no change. Barriers for electrons failed the same check (1.6 eV off, no better than no change), and oxynitrides, the interface's own dipole and the other properties are unchecked.", "properties": {"barrier for holes": {"bar": "missed, with an error in a change of 0.63 eV, where 0.5 was allowed and predicting no change gives 1.03", "least_change_taken_as_resolved": "0.65 eV"}}, "failed": {"barrier for electrons": "an error in a change of 1.63 eV, against a bar of 0.50 and 1.60 for predicting no change"}}, "known_limit": "Against 12 measured cases on GaN and SiC, ten of this method's conduction edges were within about 0.8 eV, as often high as low. MgO's was about 3 eV too low, and that of an oxide of Al and Ti 1.5 eV too high. So a change in the barrier for electrons between insulators was no better than predicting none.", "caveats": ["By our own rule, a cell is partly crystallised if its cations' strongest Bragg peak is over half a perfect crystal's. Glassy ones have 0.15 to 0.4 of it, and some lie between.", "The hybrid's gaps of these glasses can miss those of real films by about 2 eV either way. Silica's is 9.9 eV against a measured 8.9 (Afanas'ev and Stesmans, 2000), and MgO's barriers on GaN are 2.3 eV for holes and 0.1 for electrons, against a measured 1.2 and 2.8 (Supardan and colleagues, 2019)."], "quench_ps": 15.3, "partly_crystallised": false, "density_g_cm3": 4.347, "optical_permittivity_zz": 3.008, "gap_ev": {"r2scan": 4.247, "hse06": 5.401, "dielectric_dependent_pbe0": 6.994, "dielectric_dependent_pbe0_with_vibrations": 6.913}, "cations": {"Be": {"anions_around": 3.583, "median_bond_angstrom": 1.602}, "Ta": {"anions_around": 5.5, "median_bond_angstrom": 1.961}}, "largest_force_left_ev_angstrom": 0.031, "structure_from_learned_potential": {"lattice_angstrom": [[11.398, 0.0, 0.0], [0.0, 11.398, 0.0], [0.0, 0.0, 11.398]], "sites_fractional": [["O", 0.7559, 0.3539, 0.9324], ["Ta", 0.353, 0.9506, 0.052], ["O", 0.2195, 0.6601, 0.6193], ["Be", 0.6255, 0.0664, 0.2899], ["O", 0.5977, 0.9863, 0.1826], ["O", 0.3645, 0.5112, 0.7774], ["O", 0.294, 0.1027, 0.4147], ["O", 0.8775, 0.9011, 0.4414], ["O", 0.3697, 0.7245, 0.8064], ["O", 0.8231, 0.3585, 0.1717], ["Ta", 0.3155, 0.523, 0.1203], ["O", 0.4223, 0.1253, 0.6323], ["Ta", 0.9671, 0.7721, 0.4514], ["Be", 0.683, 0.7829, 0.0257], ["Be", 0.7118, 0.3107, 0.2403], ["Be", 0.4525, 0.8287, 0.8195], ["O", 0.5202, 0.5135, 0.4902], ["Be", 0.4402, 0.9902, 0.6513], ["O", 0.8213, 0.1206, 0.4728], ["Be", 0.7657, 0.6025, 0.0599], ["O", 0.5455, 0.8206, 0.341], ["Be", 0.0491, 0.4803, 0.8013], ["Be", 0.5798, 0.4996, 0.2244], ["O", 0.6559, 0.1969, 0.2823], ["Be", 0.1744, 0.6758, 0.0418], ["Be", 0.1613, 0.3444, 0.1315], ["Be", 0.3202, 0.7638, 0.2582], ["O", 0.4158, 0.7053, 0.5824], ["Be", 0.4132, 0.2295, 0.7375], ["O", 0.2384, 0.5834, 0.9693], ["Be", 0.581, 0.5614, 0.9815], ["Be", 0.6714, 0.6683, 0.2069], ["O", 0.2406, 0.6774, 0.1682], ["O", 0.0012, 0.7754, 0.2708], ["O", 0.9923, 0.1791, 0.2805], ["O", 0.2031, 0.8981, 0.033], ["Be", 0.9534, 0.2693, 0.778], ["O", 0.0497, 0.1733, 0.7657], ["Ta", 0.0602, 0.868, 0.1402], ["Ta", 0.8547, 0.8712, 0.7256], ["O", 0.9576, 0.0082, 0.6374], ["O", 0.0126, 0.6076, 0.8084], ["Be", 0.644, 0.4885, 0.4201], ["O", 0.8438, 0.2013, 0.7377], ["O", 0.0535, 0.7288, 0.0296], ["O", 0.275, 0.8705, 0.3424], ["O", 0.9437, 0.9396, 0.067], ["O", 0.2931, 0.3623, 0.0562], ["O", 0.1483, 0.4419, 0.7187], ["O", 0.597, 0.7583, 0.1286], ["Be", 0.8789, 0.5185, 0.4758], ["Be", 0.9078, 0.6541, 0.2509], ["O", 0.3699, 0.1035, 0.9854], ["O", 0.4483, 0.6165, 0.0043], ["Be", 0.485, 0.4408, 0.7678], ["Be", 0.5174, 0.2299, 0.5839], ["Be", 0.8575, 0.9098, 0.9575], ["O", 0.5789, 0.4642, 0.8697], ["Be", 0.9282, 0.6105, 0.6964], ["Be", 0.2657, 0.0068, 0.3112], ["Be", 0.6703, 0.0051, 0.0672], ["O", 0.6465, 0.1907, 0.5938], ["O", 0.9049, 0.3926, 0.3914], ["O", 0.924, 0.7477, 0.626], ["Ta", 0.1556, 0.5207, 0.5604], ["O", 0.6171, 0.7941, 0.5331], ["O", 0.7853, 0.5725, 0.7504], ["O", 0.4694, 0.3488, 0.6626], ["Be", 0.0661, 0.1058, 0.6274], ["Be", 0.4758, 0.7463, 0.0566], ["O", 0.9666, 0.3816, 0.8518], ["O", 0.6873, 0.6664, 0.9501], ["O", 0.887, 0.5593, 0.9979], ["Be", 0.7531, 0.687, 0.8297], ["Be", 0.5445, 0.8598, 0.2117], ["O", 0.8004, 0.6802, 0.17], ["Be", 0.3483, 0.651, 0.6946], ["Be", 0.354, 0.6134, 0.8893], ["O", 0.194, 0.2131, 0.1706], ["O", 0.73, 0.9028, 0.0052], ["O", 0.4432, 0.507, 0.2124], ["O", 0.4613, 0.8585, 0.9575], ["O", 0.7468, 0.5016, 0.5099], ["O", 0.8859, 0.9883, 0.8434], ["Ta", 0.2811, 0.7955, 0.4971], ["Be", 0.1019, 0.1293, 0.223], ["O", 0.1194, 0.5796, 0.4088], ["Be", 0.5477, 0.2812, 0.3339], ["O", 0.199, 0.0931, 0.6428], ["Be", 0.7135, 0.4475, 0.8206], ["Be", 0.7321, 0.2499, 0.6793], ["O", 0.7119, 0.3791, 0.7048], ["Be", 0.9033, 0.4298, 0.2588], ["Be", 0.2718, 0.4027, 0.7602], ["Ta", 0.3591, 0.2128, 0.1171], ["O", 0.3429, 0.9302, 0.5663], ["Be", 0.3768, 0.204, 0.3896], ["O", 0.3631, 0.6887, 0.3747], ["O", 0.1901, 0.4556, 0.2165], ["Be", 0.4309, 0.4049, 0.5323], ["Be", 0.8577, 0.0005, 0.537], ["O", 0.1178, 0.8244, 0.5011], ["Be", 0.1882, 0.1828, 0.7437], ["Be", 0.9704, 0.6753, 0.9216], ["Be", 0.7447, 0.4904, 0.6415], ["O", 0.7462, 0.9574, 0.6238], ["O", 0.9726, 0.5251, 0.587], ["O", 0.678, 0.1269, 0.0091], ["O", 0.2866, 0.2688, 0.7796], ["O", 0.9772, 0.5348, 0.225], ["Be", 0.1004, 0.5337, 0.2829], ["O", 0.0431, 0.3489, 0.0677], ["Ta", 0.9023, 0.3997, 0.0132], ["O", 0.6209, 0.0206, 0.4201], ["Be", 0.2986, 0.0774, 0.554], ["O", 0.6273, 0.397, 0.3096], ["O", 0.2895, 0.4354, 0.5269], ["O", 0.5224, 0.2133, 0.8271], ["O", 0.0417, 0.21, 0.5305], ["O", 0.8788, 0.7739, 0.8754], ["Ta", 0.6119, 0.2589, 0.9493], ["O", 0.125, 0.9964, 0.2342], ["Be", 0.6872, 0.0983, 0.5097], ["O", 0.882, 0.6401, 0.3978], ["O", 0.4234, 0.2431, 0.2667], ["O", 0.4718, 0.2778, 0.4595], ["Be", 0.9243, 0.0907, 0.7583], ["O", 0.4056, 0.8233, 0.1614], ["O", 0.7081, 0.7911, 0.75], ["Be", 0.6289, 0.8586, 0.6593], ["Ta", 0.5188, 0.6799, 0.4469], ["O", 0.6483, 0.5304, 0.106], ["O", 0.5061, 0.2919, 0.0677], ["Be", 0.6105, 0.8893, 0.4341], ["Ta", 0.9331, 0.2289, 0.4193], ["O", 0.5123, 0.9061, 0.7233], ["O", 0.6244, 0.6085, 0.3232], ["O", 0.3448, 0.0434, 0.1936]]}, "structure_after_r2scan": {"lattice_angstrom": [[11.541, -0.458, -0.064], [-0.458, 11.354, -0.084], [-0.064, -0.084, 11.248]], "sites_fractional": [["O", 0.7551, 0.3605, 0.9367], ["Ta", 0.3713, 0.9483, 0.0621], ["O", 0.2198, 0.6534, 0.6151], ["Be", 0.6091, 0.0664, 0.2851], ["O", 0.5831, 0.9846, 0.1723], ["O", 0.3691, 0.5152, 0.7749], ["O", 0.2895, 0.0978, 0.4209], ["O", 0.8781, 0.9005, 0.4375], ["O", 0.3705, 0.7289, 0.8069], ["O", 0.8116, 0.3583, 0.174], ["Ta", 0.3129, 0.517, 0.1146], ["O", 0.4194, 0.1264, 0.6368], ["Ta", 0.964, 0.7752, 0.4525], ["Be", 0.6884, 0.7874, 0.0274], ["Be", 0.6974, 0.3149, 0.2416], ["Be", 0.4595, 0.8348, 0.8215], ["O", 0.52, 0.5148, 0.4931], ["Be", 0.4431, 0.9933, 0.6543], ["O", 0.8212, 0.1208, 0.4687], ["Be", 0.7667, 0.6062, 0.0587], ["O", 0.5442, 0.8172, 0.3403], ["Be", 0.0511, 0.4908, 0.8036], ["Be", 0.573, 0.5007, 0.2231], ["O", 0.635, 0.1996, 0.2837], ["Be", 0.1745, 0.6702, 0.0432], ["Be", 0.1509, 0.3298, 0.1205], ["Be", 0.3169, 0.7537, 0.2584], ["O", 0.4146, 0.7084, 0.5822], ["Be", 0.4102, 0.2343, 0.7391], ["O", 0.2389, 0.5843, 0.9665], ["Be", 0.5813, 0.5625, 0.9811], ["Be", 0.6757, 0.6684, 0.2078], ["O", 0.2288, 0.6622, 0.1755], ["O", 0.0068, 0.7723, 0.2708], ["O", 0.9978, 0.1723, 0.2793], ["O", 0.2198, 0.8902, 0.0451], ["Be", 0.9584, 0.2784, 0.7813], ["O", 0.0506, 0.185, 0.7653], ["Ta", 0.0687, 0.8637, 0.1389], ["Ta", 0.857, 0.8749, 0.7258], ["O", 0.9557, 0.015, 0.6332], ["O", 0.0156, 0.6163, 0.8069], ["Be", 0.6427, 0.4957, 0.4203], ["O", 0.8479, 0.2054, 0.7342], ["O", 0.0592, 0.7253, 0.0277], ["O", 0.2773, 0.8631, 0.3406], ["O", 0.9604, 0.9384, 0.0651], ["O", 0.296, 0.3588, 0.045], ["O", 0.1459, 0.4427, 0.7247], ["O", 0.6029, 0.7582, 0.1302], ["Be", 0.8807, 0.5139, 0.4778], ["Be", 0.9136, 0.6508, 0.2469], ["O", 0.3737, 0.0984, 0.9876], ["O", 0.4509, 0.6143, 0.9993], ["Be", 0.485, 0.446, 0.7702], ["Be", 0.5195, 0.2317, 0.5869], ["Be", 0.8654, 0.919, 0.9607], ["O", 0.5814, 0.4648, 0.8706], ["Be", 0.9319, 0.6132, 0.6956], ["Be", 0.264, 0.0015, 0.3147], ["Be", 0.6656, 0.0058, 0.0604], ["O", 0.6459, 0.1917, 0.59], ["O", 0.9049, 0.388, 0.3916], ["O", 0.9219, 0.751, 0.6261], ["Ta", 0.1549, 0.5075, 0.5574], ["O", 0.617, 0.7947, 0.5343], ["O", 0.7854, 0.576, 0.7513], ["O", 0.4734, 0.3516, 0.6661], ["Be", 0.0657, 0.1144, 0.624], ["Be", 0.4808, 0.7442, 0.0544], ["O", 0.9653, 0.3922, 0.8573], ["O", 0.6908, 0.6702, 0.9515], ["O", 0.8836, 0.567, 0.9939], ["Be", 0.7552, 0.6899, 0.8298], ["Be", 0.5441, 0.8522, 0.2106], ["O", 0.8052, 0.6821, 0.1727], ["Be", 0.3496, 0.6516, 0.6941], ["Be", 0.3561, 0.6155, 0.8873], ["O", 0.1886, 0.2028, 0.1542], ["O", 0.7397, 0.9111, 0.0109], ["O", 0.4384, 0.5102, 0.2115], ["O", 0.4759, 0.8614, 0.9611], ["O", 0.7478, 0.4978, 0.5089], ["O", 0.8917, 0.997, 0.8449], ["Ta", 0.2814, 0.7897, 0.4971], ["Be", 0.1025, 0.1206, 0.2227], ["O", 0.1234, 0.5491, 0.4014], ["Be", 0.5356, 0.285, 0.3355], ["O", 0.1932, 0.0934, 0.6456], ["Be", 0.7161, 0.4512, 0.8229], ["Be", 0.7364, 0.2497, 0.6796], ["O", 0.7155, 0.376, 0.7091], ["Be", 0.8988, 0.4274, 0.2608], ["Be", 0.2697, 0.4063, 0.7571], ["Ta", 0.3548, 0.2129, 0.1151], ["O", 0.3392, 0.9285, 0.5739], ["Be", 0.3678, 0.2062, 0.3938], ["O", 0.3579, 0.6824, 0.3755], ["O", 0.1842, 0.4412, 0.2052], ["Be", 0.4296, 0.403, 0.5384], ["Be", 0.8522, 1.0, 0.5335], ["O", 0.1193, 0.8131, 0.4996], ["Be", 0.1868, 0.1857, 0.7473], ["Be", 0.9688, 0.6785, 0.9199], ["Be", 0.7444, 0.488, 0.6421], ["O", 0.7493, 0.9559, 0.6247], ["O", 0.9731, 0.5256, 0.5888], ["O", 0.6686, 0.1286, 0.0057], ["O", 0.288, 0.2748, 0.7805], ["O", 0.977, 0.5289, 0.2106], ["Be", 0.106, 0.5294, 0.266], ["O", 0.0289, 0.3325, 0.0667], ["Ta", 0.9013, 0.4079, 0.0208], ["O", 0.6178, 0.0197, 0.4153], ["Be", 0.2951, 0.074, 0.5617], ["O", 0.6187, 0.4015, 0.3082], ["O", 0.2902, 0.4291, 0.5385], ["O", 0.5152, 0.2139, 0.8295], ["O", 0.0487, 0.2217, 0.5294], ["O", 0.8827, 0.779, 0.8748], ["Ta", 0.6081, 0.2612, 0.9521], ["O", 0.1328, 0.9934, 0.2431], ["Be", 0.6857, 0.1099, 0.4969], ["O", 0.8905, 0.6312, 0.3939], ["O", 0.4062, 0.2561, 0.2704], ["O", 0.4695, 0.2777, 0.4638], ["Be", 0.9255, 0.0992, 0.7548], ["O", 0.4078, 0.8082, 0.1618], ["O", 0.7075, 0.7927, 0.7529], ["Be", 0.6329, 0.864, 0.6619], ["Ta", 0.5135, 0.6782, 0.4459], ["O", 0.6449, 0.5331, 0.1071], ["O", 0.5078, 0.2934, 0.0742], ["Be", 0.6115, 0.8888, 0.4349], ["Ta", 0.9397, 0.2284, 0.4157], ["O", 0.5191, 0.9135, 0.7226], ["O", 0.6262, 0.6131, 0.3269], ["O", 0.3515, 0.0451, 0.2012]]}, "run_times": ["r²SCAN and HSE06 on the channel's crystal in our DFT code (4 atoms): 11 s on 16 vCPUs (Intel Xeon).", "melt, quench and vibrations of the glass with PET-MAD, 6 runs (138 atoms): 2,430 to 3,084 s each on 4 vCPUs (AMD EPYC).", "r²SCAN relaxation of the glass in our DFT code, 6 runs (138 atoms): 204 to 614 s each on 16 vCPUs (Intel Xeon).", "levels of the glass in our DFT code, once with HSE06 and twice with dielectric-dependent PBE0, 6 runs (138 atoms): 223 to 727 s each on 16 vCPUs (AMD EPYC, Intel Xeon).", "melt and quench of the insulator on the channel with PET-MAD, 10 runs (315 atoms): 1,153 to 2,003 s each on 16 vCPUs (AMD EPYC, Intel Xeon).", "r²SCAN relaxation of the stack in our DFT code, 10 runs (405 atoms): 455 to 844 s each on 16 vCPUs (Intel Xeon)."]}